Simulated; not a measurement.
{"film": "Ru", "face": "Ru(10-11)", "precursor": "Ru(CH2CHCHCH2)(PhEt)", "co_reactants": ["H2"], "abbreviations": {"PhEt": "ethylbenzene, C8H10"}, "about": "A calculated cycle of thermal atomic layer deposition (ALD), in growth on one face of the film itself, so it says nothing of nucleation on another material. Its values are calculated, and use a measurement only where they say so. The precursor and the process may never have been tried, and volatility wasn't calculated. * marks an adsorbed species, (g) a gas and (s) a solid. Formulas show which atoms are joined, and no multiple bonds.", "caveat": "In rev-vdW-DF2's tests of this slab with Cl, CO and an adatom, a finer k-mesh than the energies' moved an energy of adsorption by up to 0.02 eV (1.0%), a wider cell (where the site was the same) by 0.008 eV (0.4%), and more held layers by 0.09 eV (4.8%), where the percentages are of those energies' mean size.", "series": ["Thermal ALD on Ru(10-11) with H2, in which the metal's precursor changes", "Thermal ALD on Ru(10-11) from Ru(CH2CHCHCH2)(PhEt), in which the co-reactant changes", "Thermal ALD from Ru(CH2CHCHCH2)(PhEt) and H2, in which the film or its face changes"], "conditions": "Ru(CH2CHCHCH2)(PhEt) at 10 Pa for 2 s, then H2 at 100 Pa for 10 s, each followed by 5 s in vacuum.", "method": {"slab": "The slab was cut from the crystal at rev-vdW-DF2's lattice (a = 2.711, c = 4.276 Å), and is 6.5 Å thick, with its lowest 50% of atoms held. In rev-vdW-DF2 its surface energy is 10% above that of the lowest face that was tried, (0001).", "dft": "Plane-wave PAW DFT in our DFT code. Each adsorbed fragment and each step was calculated alone on a slab about 11 to 14 Å wide. Learned potentials proposed poses and paths, and rev-vdW-DF2 gave the structures and the adsorbates' harmonic vibrations. r²SCAN+rVV10, optB88-vdW and RPBE are single points on those. optB88-vdW is close kin to rev-vdW-DF2, so their agreement shows little. RPBE has no dispersion, and can leave a molecule unbound on those structures, which acts as a false barrier to its landing, so its kinetics means little for bulky precursors.", "network": "The steps were listed by rule: the loss of each ligand, the scissions of small fragments, chosen transfers of H and of ligands, and the ways to volatile products. A step outside that list may be faster. A metal complex or silane that any of our cycles doses is taken only in the pose in which it lands, even where a step makes it on the face. Some have a form that is lower by 0.2 to about 2 eV, so such a step can be far too slow. A larger ligand breaks down only by the one or two routes that a rough search with the learned potential PET-MAD found easiest, and takes H in one order. That choice matters: for one Ru precursor, adding other cycles' carbon fragments cut the growth 7 to 600 times, and the precursor's own deposition thousands of times.", "rates": "Harmonic transition-state theory, on the adsorbates' own modes less a saddle's lowest, with those under 50 cm⁻¹ raised to that, and ideal gases with their full entropy. There's no tunnelling, and equivalent paths count once. Diffusion and a molecule's landing in its adsorbed state are assumed to have no barrier. An atom joins or leaves a solid, with no barrier, as a bare adatom. On a flat face a lone one usually lies well above the solid, so the last ligand may leave more easily at a real step or island. A metal atom can also do so with one of the face's O, as at a kink, and in a further run with one halogen. Either can give etching, which may or may not be real. Where DFT's layers of a compound film's own elements, or of Al or Zn, gather into islands, atoms also pass straight between those and the solids, which can speed etching as well as growth, though a step's values are a lone adatom's. Other atoms first have to leave theirs.", "simulation": "Our own mean-field rate equations, with 15 sites a nm² and nothing fitted to measurements, ran from the clean face for up to 100 cycles. Residues can go on building up for thousands, so even a growth that isn't marked as still changing may later fall, or stop. By-products never return, one with a metal, Si or B but no C or H leaves no faster than its vapour pressure in that functional allows (where it isn't also a reactant, and the calculated solids and 100 Pa of O2 can make it up; RPBE's is often many powers of ten above the others', and can give false etching), and the face keeps its structure. In a cycle, residues stay on top and block the face, and a solid that their chemical potentials favour is only noted. The precursor was also run by itself, on the steps that all its cycles on this face share, and once more with its metal's carbides, nitrides, oxides and phosphides free to grow and one atomic layer of the film within reach. Any carbon of its own can also become graphite, with no barrier, in a third such run, and in no other. In those three its own O, and its N except on a nitride, are crowded as its other fragments are. No other solid has a surface of its own, so the model can miss the growth of an oxide that ends a real window. The cycles ended sooner only where they repeated exactly, or were very slow to integrate. Any others are marked as still changing if their deposit varied by over 5% plus 0.005 atoms a nm² in the last 30, unless they swing. A swing's mean can depend on the time steps. Bare foreign adatoms that are under 1e-20 a site name no solid, unless the face also holds islands of them, or bare carbon chains.", "crowding": "A fragment's binding weakens as in DFT's layers of it, or of one with the same two or more atoms other than H, and steeply beyond the densest, which a small cell can make too sharp for a large ligand. Any other, and NH3, is raised by the layer's spreading pressure times its van der Waals footprint, and if it's volatile by at most its binding. Any attraction in DFT's layers is left out, unless single atoms gather into islands. A gas with a calculated vapour pressure counts as volatile above 1e-4 Pa, a sharp switch that can itself start or stop the growth. Only this cycle's own layers lend their curves, so another cycle on this face may crowd the same fragment differently. A molecule that may lie on top of the layer takes almost no room, so one that evaporates slowly can pile up past a layer. A metal complex's saddle is raised as its reactants are, and any other by the mean of its two sides. There are no hydrogen bonds between unlike species, so NH3 and H2O are hindered too much. In 5678 of our rev-vdW-DF2 calculations of a fragment or a saddle in a layer of another, made after this rule was chosen, the mean rise was 0.52 eV, and 0.80 eV by this rule, whose mean error was 0.50 eV (77% of the rises' mean size). 40% of those layers were of O, CO, Cl or F, and 75% on pure metals. A full layer can jam, since a step's products need their whole size in it, which can give a false lack of growth. Growth can be very sensitive to those sizes: making one residue 7% smaller cut one cycle's a hundredfold, and giving fragments that differ only in H their own sizes, in place of one, moved some onsets by over 200 K, in several functionals alike. The model also assumes that H crowds only H, that bare metal atoms crowd only each other, that a co-reactant's own O, N, halogen, Si, B, Al or Zn species crowd only each other (but for O beside a halide or oxide precursor), and that all the rest crowd each other. In DFT's layers those groups do crowd each other. The assumption stands in for a real layer's defects and for reactions on top of it, so the groups' amounts can add up to more than a real face holds. One further run has a single group. Where a layer was calculated in two cells, and its lone fragment binds more strongly in the wider one than in the narrower, that gain is left out, as is any smaller repulsion."}, "checks_against_measurements": ["This model missed our pass mark against published processes (70% of each outcome right, and temperatures within 50 K, better than guessing their median and 75% in order). So did an earlier version, whose cases guided its changes. It ran at its own doses, on flat faces, and is fitted to no case, but wasn't built blind to any. Growth counted, self-limited or not, at any temperature that the paper tried, unless one foreign solid stayed favoured. The figures are rev-vdW-DF2's. Its new cases are too few for a pass. Of 6 processes that grew the metal, it grew it in 3, but all of those are just old cases with one more dose. In 6 that grew an oxide or a nitride, it grew no metal, but nothing else either. For 7 precursors, its temperatures of decomposition were a mean 219 K from the published ones (42% of the absolute temperature; +162 K with its sign), or 120 K (23%; +40 K) if their carbon can become graphite, against 85 K for guessing their median. Many of the published ones are only upper bounds, and one is disputed. On the old cases, which are no test of the changes, it grew the metal in 19 of the 24 that did (RPBE in 4, and rev-vdW-DF2 in 2 if every adsorbate crowds every other), and wrongly in 3 of the 11 that didn't. It was off by 78 K (16%; +58 K) in 18 lowest reported temperatures of growth, against 47 K for guessing, and by 267 K (50%; +255 K) in 8 of decomposition, or 126 K (24%; +37 K) with graphite, against 86 K. Temperatures outside 50 to 650 °C count as those ends, and without graphite 9 of the 15 precursors didn't decompose below 650 °C. Most of the processes that grew the metal burn the ligands of Ru, Rh or Ir, and none confirms the model's growth from a chloride, or of a silicide or an aluminide.", "The model also missed our pass mark on published processes for Co, Cu, Ni, Pt, W and four nitrides, with no silicide or aluminide among them. They were listed beforehand, but the model was then changed after runs on closely related cycles, and a few weren't calculated. In rev-vdW-DF2 it grew the metal in 13 of 15 that did (7 if every adsorbate crowds every other, and 4 in RPBE), though two of those were only a Cu precursor's own decomposition. The count stayed at 13 until more of nitrogen's steps were added, which made it 14, but that came after these results had been seen, so the gain is no test. It grew the metal in just 2 of 12 more that had been set aside as poorer tests. It grew a conducting nitride in 2 of 10 that did, and only from 450 °C. Of 28 that gave an oxide, another nitride or nothing, it wrongly grew the conductor in 11 (4 with that crowding), and nothing in 14. With O₂ or O₃ as the only co-reactant, all 12 processes of Co, Cu, Ni and W really gave oxides, but it gave the metal in 7. It was off by a mean 122 K (23% of the absolute temperature; +89 K with its sign) in 11 lowest reported temperatures of growth, most of all on the nitrides, against 79 K for guessing their median. In 11 temperatures of decomposition, many only bounds and none on Cu or Ni, it was off by 264 K (51%; +264 K), or 135 K (26%; +84 K) with graphite, against 66 K. Those figures count as 650 °C the 2 that didn't grow below that, and the 7 that didn't decompose (1 with graphite).", "Against the tabulated enthalpies of 26 whole reactions of 12 precursors (halides, carbonyls and RuO₄), for each molecule of precursor, the mean absolute error was 1.57 eV (47% of the mean size) in rev-vdW-DF2, 1.59 (47%) in r²SCAN+rVV10, 1.94 (57%) in optB88-vdW and 1.76 (52%) in RPBE. Every one was too far uphill in every method, so the methods' spread doesn't show this error. VASP repeated three of them in all but RPBE, and was a further 0.05 to 0.36 eV uphill (2% to 13% of the error). In rev-vdW-DF2, 93 differences between them of over 0.3 eV (5.1 on average) were 15% off, and 95% had the right sign. So rev-vdW-DF2 missed our pass mark (0.5 eV and 15%). For 3 that burn two precursors' ligands, the mean absolute error was 5.53 eV (8.9% of the mean size) in rev-vdW-DF2, 4.46 (7.1%) in r²SCAN+rVV10, 5.67 (9.1%) in optB88-vdW and 4.88 (7.8%) in RPBE. So rev-vdW-DF2 missed our pass mark (the same).", "Against 15 barriers of small molecules on Ru, Rh, Ir and NiAl, derived from measurements (three are those of functionals that match molecular beams, one of them RPBE), the mean absolute error was 0.41 eV (46% of the mean size) in rev-vdW-DF2, 0.50 (55%) in r²SCAN+rVV10, 0.35 (39%) in optB88-vdW and 0.16 (18%) in RPBE. On average rev-vdW-DF2 put the 7 from the gas 0.56 eV (77%) too low, the 5 splittings on the surface 0.29 eV (31%) too low and the 3 recombinations 0.28 eV (22%) too high. In rev-vdW-DF2, 29 differences between them of over 0.2 eV (0.87 on average) were 58% off, and 86% had the right sign. So rev-vdW-DF2 missed our pass mark (0.2 eV and 25%, with differences under 50% off and 85% right in sign). RPBE met it. Trends between faces are barely tested. No measured case had a halogen, a precursor or a large ligand, or was on Mo or a silicide.", "Against 9 binding energies of H, O and small molecules on Ru, Rh and Ir, derived from measurements, the mean absolute error was 0.33 eV (29% of the mean size) in rev-vdW-DF2, 0.49 (43%) in r²SCAN+rVV10, 0.33 (29%) in optB88-vdW and 0.29 (25%) in RPBE. In rev-vdW-DF2, all of them were too strong. RPBE's error is mostly that of NH₃ and two alkanes, which it binds too weakly or not at all. In rev-vdW-DF2, 7 differences between them of over 0.2 eV (0.61 on average) were 25% off, and 100% had the right sign. So rev-vdW-DF2 missed our pass mark (0.2 eV and 25%, with differences under 50% off and 85% right in sign). Trends between faces are barely tested. No measured case had a halogen, a precursor or a large ligand, or was on Mo or a compound."], "this_network": {"fragments": 66, "steps": {"with a saddle": 81, "with no saddle on their lowest proposed path": 1, "with an estimated top": 1}, "layers": 8}, "how_steps_are_given": "Each functional's list is the reaction energy and the barrier (electronic, in eV), and log10 of the rate constant per second at 200, 300 and 400 °C. All are for the bare face, and count from reactants that lie apart, so crowding changes them. A rate is the constant times each reactant's coverage, and a landing's is for one site at its dose's pressure. The bonds and the prefactor are rev-vdW-DF2's, and the prefactor goes with the electronic barrier at 300 °C. The lists of fastest steps rank only scissions, chosen transfers and desorption, and not additions or most other reverse steps, which may be faster.", "cycle": {"simulation": "rev-vdW-DF2's at 575 °C", "outcome": "self-limited growth, with solid C favoured", "its last cycle's balance for each Ru atom, to two figures, without traces but with side reactions, which an endless supply of gas can make huge": "Ru(CH2CHCHCH2)(PhEt)(g) → Ru(s) + 0.91 cyclo[C(CHCH2)CHCHCHCHCH](g) + 0.056 CH2CHCHCH2(g) + 0.99 C2H4(g) + 0.98 C2H2(g) + 0.16 H2(g) + 0.51 CH4(g)", "route": "One closed route along that cycle's net flows, for one unit of Ru. Others run beside it, so its net reaction needn't be the balance. On balance this route takes up no H2.", "net": {"reaction": "Ru(CH2CHCHCH2)(PhEt)(g) → Ru(s) + cyclo[C(CHCH2)CHCHCHCHCH](g) + 2 C2H4(g)", "electronic energy, and free energy at 200, 300 and 400 °C with each gas at 1 bar, in eV": {"rev-vdW-DF2": [0.53, -1.29, -1.64, -1.99], "r²SCAN+rVV10": [0.75, -1.07, -1.42, -1.76], "optB88-vdW": [0.39, -1.43, -1.78, -2.13], "RPBE": [0.05, -1.78, -2.13, -2.47]}, "agreement": "The functionals agree on the sign at 300 °C, where they differ by up to 0.71 eV, or 41% of its mean size.", "by_other_methods": {"about": "Enthalpy at 298 K, partly from measurement. The gases and the solid's free atoms are in each method, in Gaussians, with rev-vdW-DF2's vibrations. The atoms condense by their elements' measured enthalpies of sublimation (CRC Handbook, 2000), and a compound forms from its elements in rev-vdW-DF2. It has no spin–orbit coupling, whose lowering of a heavy atom would put deposition further downhill. No rate or simulation uses it. Against the tabulated enthalpies of 12 reductions of gaseous halides and oxides by H₂, the mean absolute error was 0.46 eV (20% of the mean size) in ωB97M-V, 0.55 (23%) in ωB97M(2) and 0.35 (15%) in CCSD(T). So ωB97M-V missed our pass mark (0.5 eV and 15%). On the 26 reactions by which the slabs' methods were checked, the mean absolute error was 0.72 eV (21% of the mean size) in ωB97M-V, 0.85 (25%) in ωB97M(2) and 0.32 (9.4%) in CCSD(T). On the 3 that burn ligands, the mean absolute error was 1.68 eV (2.7% of the mean size) in ωB97M-V, 1.68 (2.7%) in ωB97M(2) and 0.32 (2.1%) in CCSD(T) (on the 1 that gave a value). No scored case had Rh or Ir.", "enthalpy_at_25_°C_eV": {"CCSD(T)": 0.62, "ωB97M-V": 0.11, "ωB97M(2)": 1.07}}}, "doses": [{"dose": "Ru(CH2CHCHCH2)(PhEt)", "sum": "Ru(CH2CHCHCH2)(PhEt)(g) + 2 C* → Ru(s) + cyclo[C(CHCH2)CHCHCHCHCH](g) + CCHC(C)CHC* + 3 H2(g)", "steps": [{"step": "Ru(CH2CHCHCH2)(PhEt)(g) → Ru(CH2CHCHCH2)(PhEt)*", "rev-vdW-DF2": [-5.04, 0.0, 3.7, 3.7, 3.6], "r²SCAN+rVV10": [-5.69, 0.0, 3.7, 3.7, 3.6], "optB88-vdW": [-4.84, 0.0, 3.7, 3.7, 3.6], "RPBE": [-1.96, 0.0, 3.7, 3.7, 3.6]}, {"step": "Ru(CH2CHCHCH2)(PhEt)* → Ru(cyclo[C(CHCH3)CHCHCHCHCH])(CH2CHCHCH2)* + H*", "rev-vdW-DF2": [-0.62, 0.59, 7.8, 8.6, 9.2], "r²SCAN+rVV10": [-0.71, 0.61, 7.6, 8.5, 9.1], "optB88-vdW": [-0.6, 0.69, 6.8, 7.8, 8.5], "RPBE": [-0.4, 0.88, 4.8, 6.1, 7.1], "bonds_at_the_saddle": "C–H 1.53 Å", "log10_prefactor": 13.8}, {"step": "Ru(cyclo[C(CHCH3)CHCHCHCHCH])(CH2CHCHCH2)* → Ru(CH2CHCHCH2)* + cyclo[C(CHCH3)CHCHCHCHCH]*", "note": "Its lowest proposed path only rose, with no saddle, so the barrier is a lower bound for that path.", "rev-vdW-DF2": [-0.36, 0.14, 11.5, 11.8, 11.9], "r²SCAN+rVV10": [-0.37, 0.11, 11.8, 12.0, 12.1], "optB88-vdW": [-0.39, 0.16, 11.3, 11.5, 11.7], "RPBE": [-0.47, 0.19, 11.0, 11.3, 11.5], "log10_prefactor": 13.0}, {"step": "cyclo[C(CHCH3)CHCHCHCHCH]* → cyclo[C(CHCH2)CHCHCHCHCH]* + H*", "rev-vdW-DF2": [-0.55, 0.36, 10.5, 10.9, 11.2], "r²SCAN+rVV10": [-0.67, 0.34, 10.7, 11.0, 11.3], "optB88-vdW": [-0.42, 0.51, 8.9, 9.6, 10.1], "RPBE": [-0.34, 0.54, 8.6, 9.4, 9.9], "bonds_at_the_saddle": "C–H 1.44 Å", "log10_prefactor": 14.1}, {"step": "cyclo[C(CHCH2)CHCHCHCHCH]* → cyclo[C(CHCH2)CHCHCHCHCH](g)", "rev-vdW-DF2": [4.04, 4.04, -23.5, -16.0, -10.7], "r²SCAN+rVV10": [4.58, 4.58, -29.2, -20.6, -14.7], "optB88-vdW": [3.76, 3.76, -20.5, -13.4, -8.5], "RPBE": [1.72, 1.72, 1.2, 4.5, 6.7], "log10_prefactor": 19.6}, {"step": "Ru(CH2CHCHCH2)* → Ru(CH2CHCHCH)* + H*", "rev-vdW-DF2": [-0.37, 0.3, 11.0, 11.3, 11.5], "r²SCAN+rVV10": [-0.49, 0.25, 11.5, 11.7, 11.9], "optB88-vdW": [-0.19, 0.47, 9.2, 9.8, 10.2], "RPBE": [-0.26, 0.42, 9.8, 10.3, 10.6], "bonds_at_the_saddle": "C–H 1.52 Å", "log10_prefactor": 14.0}, {"step": "Ru(CH2CHCHCH)* → Ru* + CH2CHCHCH*", "rev-vdW-DF2": [-0.13, 0.71, 5.4, 6.7, 7.6], "r²SCAN+rVV10": [-0.1, 0.78, 4.7, 6.1, 7.1], "optB88-vdW": [-0.13, 0.72, 5.3, 6.6, 7.5], "RPBE": [0.06, 0.94, 3.0, 4.7, 5.9], "bonds_at_the_saddle": "Ru–C 2.93 Å", "log10_prefactor": 12.9}, {"step": "CH2CHCHCH* → CH2CHCHC* + H*", "rev-vdW-DF2": [-0.67, 0.22, 11.6, 11.8, 12.0], "r²SCAN+rVV10": [-0.75, 0.22, 11.6, 11.9, 12.0], "optB88-vdW": [-0.57, 0.26, 11.2, 11.5, 11.7], "RPBE": [-0.61, 0.24, 11.4, 11.7, 11.9], "bonds_at_the_saddle": "C–H 1.59 Å", "log10_prefactor": 13.8}, {"step": "CH2CHCHC* → CHCHCHC* + H*", "rev-vdW-DF2": [-0.44, 0.37, 10.1, 10.7, 11.1], "r²SCAN+rVV10": [-0.5, 0.4, 9.8, 10.4, 10.9], "optB88-vdW": [-0.34, 0.41, 9.7, 10.3, 10.8], "RPBE": [-0.35, 0.39, 9.9, 10.5, 10.9], "bonds_at_the_saddle": "C–H 1.65 Å", "log10_prefactor": 13.9}, {"step": "CHCHCHC* → CCHCHC* + H*", "rev-vdW-DF2": [-0.44, 0.45, 9.6, 10.3, 10.8], "r²SCAN+rVV10": [-0.53, 0.48, 9.3, 10.1, 10.6], "optB88-vdW": [-0.38, 0.47, 9.4, 10.1, 10.6], "RPBE": [-0.38, 0.45, 9.7, 10.3, 10.8], "bonds_at_the_saddle": "C–H 1.65 Å", "log10_prefactor": 14.3}, {"step": "CCHCHC* → 2 CHC*", "rev-vdW-DF2": [0.2, 1.47, -1.1, 1.5, 3.4], "r²SCAN+rVV10": [0.11, 1.52, -1.6, 1.1, 3.0], "optB88-vdW": [0.28, 1.5, -1.4, 1.2, 3.1], "RPBE": [0.21, 1.53, -1.7, 1.0, 2.9], "bonds_at_the_saddle": "C–C 2.02 Å", "log10_prefactor": 14.5}, {"step": "2 CHC* → CHCCHC*", "rev-vdW-DF2": [0.27, 1.19, 0.2, 2.4, 4.0], "r²SCAN+rVV10": [0.38, 1.3, -1.1, 1.4, 3.1], "optB88-vdW": [0.16, 1.1, 1.1, 3.2, 4.6], "RPBE": [0.22, 1.21, -0.1, 2.2, 3.8], "bonds_at_the_saddle": "C–C 2.36 Å", "log10_prefactor": 12.8}, {"step": "CHCCHC* + C* → CCHCCHC*", "rev-vdW-DF2": [0.76, 1.24, -0.3, 2.0, 3.6], "r²SCAN+rVV10": [0.91, 1.33, -1.2, 1.2, 3.0], "optB88-vdW": [0.72, 1.28, -0.7, 1.7, 3.4], "RPBE": [0.72, 1.27, -0.7, 1.7, 3.4], "bonds_at_the_saddle": "C–C 1.89 Å", "log10_prefactor": 12.9}, {"step": "CCHCCHC* + C* → CCHC(C)CHC*", "rev-vdW-DF2": [0.12, 1.79, -5.9, -2.5, -0.2], "r²SCAN+rVV10": [0.23, 2.0, -8.1, -4.4, -1.8], "optB88-vdW": [0.04, 1.71, -5.0, -1.8, 0.4], "RPBE": [0.1, 1.76, -5.5, -2.2, 0.1], "bonds_at_the_saddle": "C–C 2.19 Å", "log10_prefactor": 13.2}, {"step": "2 H* → H2*, with no saddle by assumption", "times": "3", "note": "Many starts of H2* fell apart as they relaxed on the learned potential PET-MAD, so the simulation lets it split and rejoin with no saddle, beside any path that has one. DFT didn't test that.", "reaction_energy_eV": {"rev-vdW-DF2": 0.81, "r²SCAN+rVV10": 0.92, "optB88-vdW": 0.74, "RPBE": 0.74}}, {"step": "H2* → H2(g)", "times": "3", "rev-vdW-DF2": [0.53, 0.53, 9.0, 9.9, 10.5], "r²SCAN+rVV10": [0.68, 0.68, 7.4, 8.6, 9.4], "optB88-vdW": [0.47, 0.47, 9.6, 10.4, 10.9], "RPBE": [0.32, 0.32, 11.3, 11.8, 12.1], "log10_prefactor": 14.6}, {"step": "Ru* → Ru(s)", "reaction_energy_eV": {"rev-vdW-DF2": -0.82, "r²SCAN+rVV10": -0.86, "optB88-vdW": -0.75, "RPBE": -0.7}}]}, {"dose": "H2", "sum": "CCHC(C)CHC* + 3 H2(g) → 2 C2H4(g) + 2 C*", "steps": [{"step": "CCHC(C)CHC* → CCHCCHC* + C*", "rev-vdW-DF2": [-0.12, 1.67, -3.4, -0.4, 1.7], "r²SCAN+rVV10": [-0.23, 1.77, -4.5, -1.3, 1.0], "optB88-vdW": [-0.04, 1.67, -3.4, -0.4, 1.7], "RPBE": [-0.1, 1.66, -3.3, -0.3, 1.8], "bonds_at_the_saddle": "C–C 2.19 Å", "log10_prefactor": 14.3}, {"step": "CCHCCHC* → CHCCHC* + C*", "rev-vdW-DF2": [-0.76, 0.48, 8.2, 9.0, 9.7], "r²SCAN+rVV10": [-0.91, 0.42, 8.9, 9.6, 10.1], "optB88-vdW": [-0.72, 0.55, 7.4, 8.4, 9.1], "RPBE": [-0.72, 0.55, 7.4, 8.4, 9.2], "bonds_at_the_saddle": "C–C 1.89 Å", "log10_prefactor": 13.3}, {"step": "CHCCHC* → 2 CHC*", "rev-vdW-DF2": [-0.27, 0.92, 4.5, 6.1, 7.3], "r²SCAN+rVV10": [-0.38, 0.92, 4.5, 6.1, 7.3], "optB88-vdW": [-0.16, 0.94, 4.3, 6.0, 7.1], "RPBE": [-0.22, 1.0, 3.7, 5.4, 6.7], "bonds_at_the_saddle": "C–C 2.36 Å", "log10_prefactor": 14.2}, {"step": "H2(g) → H2*", "times": "3", "rev-vdW-DF2": [-0.53, 0.0, 5.8, 5.7, 5.7], "r²SCAN+rVV10": [-0.68, 0.0, 5.8, 5.7, 5.7], "optB88-vdW": [-0.47, 0.0, 5.8, 5.7, 5.7], "RPBE": [-0.32, 0.0, 5.8, 5.7, 5.7]}, {"step": "H2* → 2 H*, with no saddle by assumption", "times": "3", "note": "Many starts of H2* fell apart as they relaxed on the learned potential PET-MAD, so the simulation lets it split and rejoin with no saddle, beside any path that has one. DFT didn't test that.", "reaction_energy_eV": {"rev-vdW-DF2": -0.81, "r²SCAN+rVV10": -0.92, "optB88-vdW": -0.74, "RPBE": -0.74}}, {"step": "CHC* + H* → C2H2*", "times": "2", "rev-vdW-DF2": [0.27, 0.83, 4.2, 5.8, 6.9], "r²SCAN+rVV10": [0.35, 0.93, 3.2, 5.0, 6.2], "optB88-vdW": [0.2, 0.78, 4.8, 6.3, 7.3], "RPBE": [0.2, 0.81, 4.5, 6.0, 7.1], "bonds_at_the_saddle": "C–H 1.49 Å", "log10_prefactor": 13.1}, {"step": "C2H2* + H* → CH2CH*", "times": "2", "rev-vdW-DF2": [0.68, 0.76, 4.7, 6.3, 7.3], "r²SCAN+rVV10": [0.77, 0.88, 3.6, 5.3, 6.4], "optB88-vdW": [0.56, 0.67, 5.8, 7.1, 8.0], "RPBE": [0.54, 0.74, 5.1, 6.5, 7.5], "bonds_at_the_saddle": "C–H 1.52 Å", "log10_prefactor": 13.0}, {"step": "CH2CH* + H* → C2H4*", "times": "2", "rev-vdW-DF2": [0.28, 0.62, 6.2, 7.4, 8.2], "r²SCAN+rVV10": [0.34, 0.69, 5.6, 6.8, 7.7], "optB88-vdW": [0.21, 0.62, 6.3, 7.4, 8.2], "RPBE": [0.24, 0.66, 5.9, 7.1, 8.0], "bonds_at_the_saddle": "C–H 1.53 Å", "log10_prefactor": 12.9}, {"step": "C2H4* → C2H4(g)", "times": "2", "rev-vdW-DF2": [1.64, 1.64, -0.6, 2.4, 4.5], "r²SCAN+rVV10": [1.9, 1.9, -3.4, 0.1, 2.6], "optB88-vdW": [1.51, 1.51, 0.8, 3.6, 5.5], "RPBE": [0.77, 0.77, 8.6, 10.1, 11.0], "log10_prefactor": 16.9}]}]}, "competing_reactions": {"fastest_steps_of_each_reactant_and_ligand": {"Ru(CH2CHCHCH2)(PhEt)*": [{"step": "Ru(CH2CHCHCH2)(PhEt)* → Ru(PhEt)* + CH2CHCHCH2*", "rev-vdW-DF2": [-0.1, 0.12, 11.3, 11.6, 11.8], "r²SCAN+rVV10": [-0.11, 0.11, 11.4, 11.7, 11.9], "optB88-vdW": [-0.18, 0.1, 11.5, 11.7, 11.9], "RPBE": [-0.62, 0.12, 11.3, 11.6, 11.8], "bonds_at_the_saddle": "Ru–C 2.69 Å", "log10_prefactor": 12.7}, {"step": "Ru(CH2CHCHCH2)(PhEt)* → Ru(CH2CHCHCH2)* + PhEt*", "rev-vdW-DF2": [-0.35, 0.12, 11.3, 11.5, 11.6], "r²SCAN+rVV10": [-0.39, 0.07, 11.9, 12.0, 12.0], "optB88-vdW": [-0.35, 0.18, 10.7, 11.0, 11.2], "RPBE": [-0.36, 0.3, 9.4, 9.9, 10.3], "bonds_at_the_saddle": "Ru–C 2.57 Å", "log10_prefactor": 12.6}, {"step": "Ru(CH2CHCHCH2)(PhEt)* → Ru(CH2CHCHCH)(PhEt)* + H*", "rev-vdW-DF2": [-0.06, 0.34, 10.6, 11.0, 11.3], "r²SCAN+rVV10": [-0.11, 0.34, 10.5, 11.0, 11.3], "optB88-vdW": [-0.01, 0.4, 9.9, 10.5, 10.9], "RPBE": [-0.01, 0.39, 10.0, 10.5, 10.9], "bonds_at_the_saddle": "C–H 1.64 Å", "log10_prefactor": 14.0}, {"step": "Ru(CH2CHCHCH2)(PhEt)* → Ru(CH2CHCHCH2)(PhEt)(g)", "rev-vdW-DF2": [5.04, 5.04, -36.2, -26.6, -19.9], "r²SCAN+rVV10": [5.69, 5.69, -43.1, -32.3, -24.8], "optB88-vdW": [4.84, 4.84, -34.0, -24.9, -18.5], "RPBE": [1.96, 1.96, -3.3, 0.5, 3.1], "log10_prefactor": 17.7}], "H2*": [{"step": "H2* → 2 H*", "rev-vdW-DF2": [-0.81, 0.03, 13.0, 13.1, 13.1], "r²SCAN+rVV10": [-0.92, 0.02, 13.0, 13.1, 13.1], "optB88-vdW": [-0.74, 0.05, 12.9, 12.9, 12.9], "RPBE": [-0.74, 0.04, 13.0, 13.0, 13.0], "bonds_at_the_saddle": "H–H 1.07 Å", "log10_prefactor": 13.3}, {"step": "H2* → H2(g)", "values": "as above"}], "CH2CHCHCH2*": [{"step": "CH2CHCHCH2* → CH2CHCHCH* + H*", "rev-vdW-DF2": [-0.34, 0.3, 10.9, 11.4, 11.6], "r²SCAN+rVV10": [-0.4, 0.31, 10.9, 11.3, 11.6], "optB88-vdW": [-0.28, 0.35, 10.5, 11.0, 11.3], "RPBE": [-0.28, 0.35, 10.5, 11.0, 11.3], "bonds_at_the_saddle": "C–H 1.61 Å", "log10_prefactor": 14.0}, {"step": "CH2CHCHCH2* → CH2CHCHCH2(g)", "rev-vdW-DF2": [2.75, 2.75, -11.4, -6.2, -2.6], "r²SCAN+rVV10": [3.19, 3.19, -16.0, -10.0, -5.8], "optB88-vdW": [2.52, 2.52, -8.9, -4.1, -0.8], "RPBE": [1.27, 1.27, 4.4, 6.8, 8.5], "log10_prefactor": 18.0}], "PhEt*": [{"step": "PhEt* → cyclo[C(CHCH3)CHCHCHCHCH]* + H*", "rev-vdW-DF2": [-0.63, 0.11, 12.7, 12.8, 12.8], "r²SCAN+rVV10": [-0.69, 0.09, 12.9, 13.0, 13.0], "optB88-vdW": [-0.63, 0.17, 12.0, 12.2, 12.4], "RPBE": [-0.51, 0.22, 11.6, 11.8, 12.0], "bonds_at_the_saddle": "C–H 1.44 Å", "log10_prefactor": 13.7}, {"step": "PhEt* → PhEt(g)", "rev-vdW-DF2": [2.81, 2.81, -11.5, -6.2, -2.5], "r²SCAN+rVV10": [3.26, 3.26, -16.3, -10.2, -5.9], "optB88-vdW": [2.56, 2.56, -8.8, -4.0, -0.6], "RPBE": [0.59, 0.59, 12.1, 13.1, 13.1], "log10_prefactor": 18.5}]}, "the_precursor_alone": {"about": "One dose and purge of the precursor on the clean face at 400 °C, in rev-vdW-DF2's simulation.", "gases_given_off_less_taken_up_per_nm2": {"H2(g)": 10, "Ru(CH2CHCHCH2)(PhEt)(g)": -2.0, "cyclo[C(CHCH2)CHCHCHCHCH](g)": 0.57, "CH2CHCHCH2(g)": 0.039, "PhEt(g)": 0.0081}, "left_on_each_nm2": {"CCHC(C)CHC*": 2.6, "CCHC(C)CHCCHC*": 0.42, "C2*": 0.13}, "doubt": "For its gases to leave at 400 °C, the model's crowding has to weaken their binding: cyclo[C(CHCH2)CHCHCHCHCH]'s by at least 1.3 eV. On a real face they may stay, or react in another way.", "one_of_its_routes": "Ru(CH2CHCHCH2)(PhEt)(g) → Ru(s) + cyclo[C(CHCH2)CHCHCHCHCH](g) + 2/3 CCHC(C)CHC* + 10/3 H2(g)", "steps": [{"step": "Ru(CH2CHCHCH2)(PhEt)(g) → Ru(CH2CHCHCH2)(PhEt)*", "values": "as above"}, {"step": "Ru(CH2CHCHCH2)(PhEt)* → Ru(cyclo[C(CHCH3)CHCHCHCHCH])(CH2CHCHCH2)* + H*", "values": "as above"}, {"step": "Ru(cyclo[C(CHCH3)CHCHCHCHCH])(CH2CHCHCH2)* → Ru(CH2CHCHCH2)* + cyclo[C(CHCH3)CHCHCHCHCH]*", "values": "as above"}, {"step": "cyclo[C(CHCH3)CHCHCHCHCH]* → cyclo[C(CHCH2)CHCHCHCHCH]* + H*", "values": "as above"}, {"step": "cyclo[C(CHCH2)CHCHCHCHCH]* → cyclo[C(CHCH2)CHCHCHCHCH](g)", "values": "as above"}, {"step": "Ru(CH2CHCHCH2)* → Ru(CH2CHCHCH)* + H*", "values": "as above"}, {"step": "Ru(CH2CHCHCH)* → Ru* + CH2CHCHCH*", "values": "as above"}, {"step": "CH2CHCHCH* → CH2CHCHC* + H*", "values": "as above"}, {"step": "CH2CHCHC* → CHCHCHC* + H*", "values": "as above"}, {"step": "CHCHCHC* → CCHCHC* + H*", "values": "as above"}, {"step": "CCHCHC* → 2 CHC*", "values": "as above"}, {"step": "CHC* → CH* + C*", "times": "2/3", "rev-vdW-DF2": [-1.05, 0.52, 7.7, 8.6, 9.2], "r²SCAN+rVV10": [-1.2, 0.52, 7.7, 8.6, 9.2], "optB88-vdW": [-0.97, 0.58, 7.0, 8.1, 8.8], "RPBE": [-0.96, 0.55, 7.3, 8.3, 9.0], "bonds_at_the_saddle": "C–C 1.92 Å", "log10_prefactor": 13.2}, {"step": "2 CHC* → CHCCHC*", "times": "2/3", "values": "as above"}, {"step": "CH* → C* + H*", "times": "2/3", "rev-vdW-DF2": [-0.12, 0.9, 5.1, 6.6, 7.6], "r²SCAN+rVV10": [-0.23, 0.88, 5.3, 6.8, 7.8], "optB88-vdW": [-0.03, 1.01, 4.0, 5.7, 6.8], "RPBE": [-0.03, 0.97, 4.4, 6.0, 7.1], "bonds_at_the_saddle": "C–H 1.47 Å", "log10_prefactor": 14.5}, {"step": "CHCCHC* + C* → CCHCCHC*", "times": "2/3", "values": "as above"}, {"step": "CCHCCHC* + C* → CCHC(C)CHC*", "times": "2/3", "values": "as above"}, {"step": "2 H* → H2*, with no saddle by assumption", "times": "10/3", "values": "as above"}, {"step": "H2* → H2(g)", "times": "10/3", "values": "as above"}, {"step": "Ru* → Ru(s)", "values": "as above"}]}, "by_thermodynamics": {"about": "Each reactant's most favourable overall reaction by itself or with the film, whatever its rate, among the calculated solids and this network's gases, by rev-vdW-DF2's free energy at 300 °C.", "Ru(CH2CHCHCH2)(PhEt)": {"reaction": "Ru(CH2CHCHCH2)(PhEt)(g) → Ru(s) + 8 C(s) + 4 CH4(g)", "electronic energy, and free energy at 200, 300 and 400 °C with each gas at 1 bar, in eV": {"rev-vdW-DF2": [-5.2, -7.1, -7.46, -7.79], "r²SCAN+rVV10": [-5.33, -7.23, -7.58, -7.92], "optB88-vdW": [-5.32, -7.23, -7.58, -7.91], "RPBE": [-4.37, -6.28, -6.63, -6.97]}, "agreement": "The functionals agree on the sign at 300 °C, where they differ by up to 0.95 eV, or 13% of its mean size."}, "H2": "none"}, "decomposition_in_the_gas": {"method": "Single points in Gaussian bases in our DFT code, on PBE0-D3(BJ) structures, for the single steps that a search with the learned potential OrbMol-v2 found likeliest. Saddles have transition-state theory's rates, and bonds that break without one a ceiling, from rejoining at every collision. The rates are for 10 Pa of the vapour in 100 Pa of N2, and are forward ones alone, so less is lost where the products rejoin. Surfaces, chains and routes of several steps aren't counted, and can be far faster. Against 5 measured rates of silanes' and aluminium alkyls' eliminations at high pressure, the rates were off by a mean factor of 18.1 in ωB97M-V, 19.8 in PBE0-D3(BJ) and 86.0 in r²SCAN-D4. As free-energy barriers, in ωB97M-V, 8 differences between them of over 0.2 eV (0.68 on average) were 29% off, and 100% had the right sign. So ωB97M-V missed our pass mark (tenfold, with differences under 50% off and 85% right in sign). No transition metal's rate was checked, nor the slowing at low pressure. These rates aren't in the simulation.", "Ru(CH2CHCHCH2)(PhEt)": {"fastest_at_400_°C": "Ru(CH2CHCHCH2)(PhEt) → Ru(CH2CHCHCH2) + PhEt", "doubts": ["Some of these results are doubtful; see the notes after them."], "log10 of a ceiling on the calculated channels' forward rate per second at 200, 300 and 400 °C": {"ωB97M-V": [-13.3, -7.5, -3.5], "PBE0-D3(BJ)": [-13.3, -7.5, -3.5], "r²SCAN-D4": [-14.3, -8.4, -4.2], "ωB97M(2)": [-19.7, -12.8, -8.0], "CCSD(T)": [-17.3, -10.8, -6.2]}, "notes_on_the_results": {"doubts": ["ωB97M-V's energy of Ru(CH2CHCHCH2)(PhEt) → Ru(CH2CHCHCH2) + PhEt is 36 kJ/mol below CCSD(T)'s 345 (both electronic), so the main value is unsure.", "The energy of Ru(CH2CHCHCH2)(PhEt) → Ru(CH2CHCHCH2) + PhEt by ωB97M(2) lies 49 kJ/mol outside the other functionals' 309 to 318 (all electronic). Either side may be wrong."]}}, "H2": {"fastest_at_400_°C": "H2 → 2 H", "log10 of a ceiling on the calculated channels' forward rate per second at 200, 300 and 400 °C": {"ωB97M-V": [-39.8, -31.6, -25.8], "PBE0-D3(BJ)": [-38.0, -30.1, -24.5], "r²SCAN-D4": [-39.4, -31.3, -25.6], "ωB97M(2)": [-39.8, -31.6, -25.8], "CCSD(T)": [-40.2, -31.9, -26.1]}}}}, "simulated_growth": {"about": "Simulated every 25 °C. Growth is the metal's atoms a nm² in the last cycle, and counts from 0.15. It's unlimited, as in chemical vapour deposition, if it's over 30 or if a dose of the precursor by itself still deposits over a quarter as much after 200 to 1,900 s of it, on the shared steps, which lack any traps or routes that this cycle's add. That deposit may then still be changing, by tenfold or more. What one reactant deposits otherwise is named at about that share, and etching is a net loss of the metal. Such rates assume an endless supply of gas. Self-limited growth needn't be saturated, since the cycle may clear the residues that stop a reactant by itself. A window is where growth is self-limited, the metal's share of the deposit is within 9 at.% of the film's, the precursor doesn't go on depositing with its residues, and no foreign solid is named. One is named only if it's favoured at the end of every dose (in unlimited growth, of the precursor's), among the elements and the incomplete set of compounds, nearly all binary, that were calculated. The face also has to hold over one atom a nm² of each of its foreign elements, even if only in whole ligands, so a solid may be favoured within a window too. Of several, the one that gains most for each of its atoms is named, though another may be more stable. All four functionals put every checked deposition from a halide, a carbonyl or RuO4 too far uphill, by about half of its enthalpy's mean size, so a lack of growth, or etching, may be false even where they agree.", "doubt": "As the precursor lands, a ligand already lets go of much of its hold on the metal, so its binding includes that, and its first barriers aren't those of the whole molecule. Whether a search finds such a form is partly chance, and can make similar precursors' binding differ by over 2 eV. The precursor's carbon has no sink in the model's main runs, so any that stays shuts the face, and limits the growth by assumption. A lack of deposition by the precursor alone, or a window's upper end, is therefore no sign that it's stable. In the other limit, if its carbon can also become graphite with no barrier, which may be too easy, the precursor alone first goes on depositing at 400 °C in rev-vdW-DF2. Only bare C atoms and chains become graphite, so any other fragments can jam the face, and delay that by over 100 K.", "rev-vdW-DF2": {"outcomes": {"50 to 550 °C": "no growth of Ru, with solid C favoured", "575 to 650 °C": "self-limited growth, with solid C favoured"}, "°C": [100, 150, 200, 250, 300, 350, 400], "Ru in a cycle": [0, 0, 0.0082, 0, 0, 0.0051, 0.022], "Ru from the precursor alone, with no sink for its carbon": [0.007, 0, 0, 0, 0, 0, 0], "Ru from the precursor alone, if its residues can form solids, and its carbon graphite, with no barrier": [0.007, 0, 0.027, 0.017, 0, 0.023, 4.6], "still_changing_in_the_last_cycle": "75 °C", "C left in broken ligands by its first dose": [16, 16, 17, 17, 19, 19, 19], "at_400_°C_where_the_cycles_give_no_growth": {"left_on_each_nm2": {"CCHC(C)CHC*": 3.1, "C2*": 0.061}, "most_limiting_step": "CH2CH* + H* → C2H4*, in the dose and purge of H2. Its barrier on the bare face is 0.62 eV. Made ten times faster both ways, it raises the growth a few cycles later from 0.022 to 0.11, the most of 27 tried that pile up no residue. Over the last 20 of 200 more cycles the mean growth is 0.11 with that haste, and 0.022 without."}}, "r²SCAN+rVV10": {"outcomes": {"50 to 500 °C": "no growth of Ru, with solid C favoured", "525 to 650 °C": "self-limited growth, with solid C favoured"}, "°C": [100, 150, 200, 250, 300, 350, 400], "Ru in a cycle": [0.0057, 0, 0.0083, 0, 0, 0, 0.0083], "Ru from the precursor alone, with no sink for its carbon": [0, 0, 0, 0, 0, 0, 0], "Ru from the precursor alone, if its residues can form solids, and its carbon graphite, with no barrier": [0, 0, 0, 0, 0, 0.016], "still_changing_in_the_last_cycle": "100 °C", "C left in broken ligands by its first dose": [17, 17, 17, 17, 18, 19, 19], "at_400_°C_where_the_cycles_give_no_growth": {"left_on_each_nm2": {"CCHC(C)CHC*": 3.1}, "most_limiting_step": "CCHC(C)CHC* → CCHCCHC* + C*, in the dose and purge of H2. Its barrier on the bare face is 1.77 eV. Made ten times faster both ways, it raises the growth a few cycles later from 0.0083 to 0.032, the most of 27 tried that pile up no residue. Over the last 20 of 200 more cycles the mean growth is 0.032 with that haste, and 0.0083 without."}}, "optB88-vdW": {"outcomes": {"50 to 500 °C": "no growth of Ru, with solid C favoured", "525 to 650 °C": "self-limited growth, with solid C favoured"}, "°C": [100, 150, 200, 250, 300, 350, 400], "Ru in a cycle": [0, 0, 0, 0.016, 0.065, 0.074, 0.076], "Ru from the precursor alone, with no sink for its carbon": [0.01, 0, 0.0076, 0, 0, 0, 0], "Ru from the precursor alone, if its residues can form solids, and its carbon graphite, with no barrier": [0.01, 0, 0.016, 0, 32], "still_changing_in_the_last_cycle": "75 °C", "C left in broken ligands by its first dose": [15, 16, 16, 16, 19, 20, 20], "at_400_°C_where_the_cycles_give_no_growth": {"left_on_each_nm2": {"CCHC(C)CHC*": 3.0, "C*": 0.059, "C2*": 0.051}, "most_limiting_step": "CH2CH* + H* → C2H4*, in the dose and purge of H2. Its barrier on the bare face is 0.62 eV. Made ten times faster both ways, it raises the growth a few cycles later from 0.076 to 0.32, the most of 24 tried that pile up no residue. Over the last 20 of 200 more cycles the mean growth is 0.32 with that haste, and 0.076 without."}}, "RPBE": {"outcomes": {"50 to 125 °C": "no growth of Ru, with solid C favoured", "200 to 525 °C": "no growth of Ru, with solid C favoured", "550 to 650 °C": "no growth of Ru"}, "°C": [100, 150, 200, 250, 300, 350, 400], "Ru in a cycle": [0, 0, 0, 0, 0, 0, 0], "Ru from the precursor alone, with no sink for its carbon": [0, 0, 0, 0, 0, 0], "Ru from the precursor alone, if its residues can form solids, and its carbon graphite, with no barrier": [0, 60], "C left in broken ligands by its first dose": [8.9], "at_400_°C_where_the_cycles_give_no_growth": {"left_on_each_nm2": {"C*": 4.4}, "most_limiting_step": "CH3* + H* → CH4*, in the dose and purge of H2. Its barrier on the bare face is 1.00 eV. Made ten times faster both ways, it raises the growth a few cycles later from 0.0037 to 0.037, the most of 19 tried that pile up no residue. Over the last 20 of 200 more cycles the mean growth is 0.038 with that haste, and 0.0037 without."}}, "rev-vdW-DF2, if every adsorbate crowds every other": {"50 to 575 °C": "no growth of Ru, with solid C favoured", "600 to 650 °C": "self-limited growth, with solid C favoured"}}, "one_simulated_cycle": {"about": "Cycle 4 of rev-vdW-DF2's simulation at 575 °C, on each nm². Only the largest amounts are given.", "doses": [{"dose": "Ru(CH2CHCHCH2)(PhEt)", "gases_given_off_less_taken_up": {"H2(g)": 0.42, "Ru(CH2CHCHCH2)(PhEt)(g)": -0.15, "cyclo[C(CHCH2)CHCHCHCHCH](g)": 0.14, "CH2CHCHCH2(g)": 0.0085}, "left_after_its_purge": {"CCHC(C)CHC*": 2.9, "C2*": 0.5, "C*": 0.1}}, {"dose": "H2", "gases_given_off_less_taken_up": {"H2(g)": -0.39, "C2H4(g)": 0.15, "C2H2(g)": 0.15, "CH4(g)": 0.077}, "left_after_its_purge": {"CCHC(C)CHC*": 2.7, "C2*": 0.66, "C*": 0.41}}]}, "simulated_window_up_to_400_°C": {"rev-vdW-DF2": "none", "r²SCAN+rVV10": "none", "optB88-vdW": "none", "RPBE": "none", "agreement": "No functional has one.", "rev-vdW-DF2, if every adsorbate crowds every other": "none"}}